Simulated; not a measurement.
{"formula": "HfZr12In3", "space_group": "P4/mmm", "property": "orbital make-up of the electronic states", "method": {"name": "r²SCAN, with Löwdin's projections of the states", "program": "our DFT code", "known_error": "In our tests on 61 crystals, our DFT code and VASP agreed within 0.05 eV on a centre and 1 point on a share nine times in ten, but another choice of orbitals often changes a share by 10 to 60% of itself, and typically moves a centre by 0.1 eV, or by 0.3 for an early metal's d and 0.7 for a metal's p."}, "notes": ["Our DFT code projects the states on free atoms' orbitals, made orthogonal by Löwdin's method, and our own script averages over energy, so counts and shares are approximate.", "A shell's centre is the mean energy of the middle 80% of its filled states, over all its element's atoms, and its marks are the means around their 10% and 90% points. Its count includes its share of the bonds, so a formally empty shell has one too.", "Energies are from the Fermi level, and states are counted down to −17 eV. A shell may have gaps between its marks, so its centre is a mean and needn't be a level. Weight in a distant band can pull a mark far out, and the centre too.", "Densities of states are of both spins, and are converged to about 5%, except beside narrow peaks and in dips. Those at the Fermi level are averaged over about 0.1 eV, so beside a steep edge they take in its tail.", "The rest of the states lies in shells that aren't named, such as most elements' outer s, or in no orbital, as between the atoms. Most metals' empty p shells aren't projected on, so their neighbours' counts and shares take in part of that weight.", "These states are calculated without spin–orbit coupling, which would split Hf 5d and In 5p."], "values": {"filled_shells": {"Hf 5d": {"electrons_per_atom": 2.9, "centre_eV": -1.45, "lower_mark_eV": -2.7, "upper_mark_eV": -0.4}, "Zr 4d": {"electrons_per_atom": 3.1, "centre_eV": -1.42, "lower_mark_eV": -3.3, "upper_mark_eV": -0.3}, "In 5s": {"electrons_per_atom": 1.1, "centre_eV": -6.28, "lower_mark_eV": -7.1, "upper_mark_eV": -4.4}, "In 5p": {"electrons_per_atom": 2.5, "centre_eV": -2.33, "lower_mark_eV": -3.8, "upper_mark_eV": -0.9}}, "states_at_the_fermi_level_per_eV_per_atom": 0.93, "mean_states_per_eV_per_atom_in_ranges_from_the_fermi_level": {"−1.5 to 0 eV": 1.06, "−0.3 to 0 eV": 0.96, "0 to 0.3 eV": 0.89, "0 to 1.5 eV": 0.98}, "shares_at_the_fermi_level_percent": {"Zr 4d": 77, "In 5p": 6, "Hf 5d": 5, "In 5s": 1, "the rest": 11}, "states_at_the_fermi_level_per_eV_per_atom_of_its_element": {"Hf 5d": 0.76, "Zr 4d": 0.96, "In 5s": 0.028, "In 5p": 0.29}}, "structure": {"cell": {"a": 4.482, "c": 17.985}, "sites": [["Hf", "1a", 0, 0, 0], ["Zr", "1c", 0.5, 0.5, 0], ["Zr", "1d", 0.5, 0.5, 0.5], ["Zr", "2h", 0.5, 0.5, 0.2546], ["Zr", "4i", 0, 0.5, 0.1255], ["Zr", "4i", 0, 0.5, 0.3765], ["In", "1b", 0, 0, 0.5], ["In", "2g", 0, 0, 0.2517]], "relaxed_in": "r²SCAN", "starting_structure": "a calculated one from the Alexandria database"}, "ground_state": {"method": "r²SCAN", "program": "our DFT code", "energy_above_hull_meV_per_atom": 24, "magnetic_order": "none"}, "notes_on_the_results": {"notes": ["Within 1.5 eV of the Fermi level the density of states, per eV and atom and averaged over about 0.1 eV, is highest (1.46) at +0.60 eV. It stays above half of that from −2.03 to +1.03 eV, which reaches beyond those 1.5 eV. Within 1.5 eV of the Fermi level it is lowest (0.51) at +1.45 eV."]}, "run_times": {"this_property": ["Our DFT code, r²SCAN single point with density of states (16 atoms, 192 k-points, 900-point k-mesh for the density of states): 41 s on 16 vCPUs (AMD EPYC)."]}}